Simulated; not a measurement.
{"formula": "MgInTiS4", "space_group": "Imma", "property": "altermagnetism and spin splitting", "method": {"name": "r²SCAN", "program": "dft", "known_error": "Its classing of a given order agreed with a second analysis for all 137 antiferromagnets in our tests, and r²SCAN overstated the largest splitting by 40% in the one metal that we set against photoemission (Yang et al., arXiv:2405.12575)."}, "notes": ["The remaining notes are on the crystal's structure and ground state.", "r²SCAN can choose the wrong magnetic order, or give one to a crystal that really has none."], "caution": "The crystal's structure or ground state is in some doubt; see the notes after the results.", "structure": {"cell": {"a": 7.332, "b": 7.536, "c": 10.797}, "sites": [["Mg", "4e", 0, 0.25, 0.6259], ["In", "4a", 0, 0, 0], ["Ti", "4c", 0.25, 0.25, 0.25], ["S", "8h", 0, 0.0204, 0.2463], ["S", "8i", 0.2427, 0.25, 0.0171]], "relaxed_in": "r²SCAN", "starting_structure": "a calculated one from the Materials Project"}, "values": {"is_altermagnet": true, "largest_spin_moment_within_a_sphere_μB": 0.76, "wave_type": "d", "mean_splitting_in_the_top_1_eV_of_filled_states_eV": 0.012, "mean_splitting_in_the_bottom_1_eV_of_empty_states_eV": 0.076, "largest_splitting_in_those_filled_states_eV": 0.039, "is_clearly_below_other_sorts_of_order": true, "best_other_order_less_best_altermagnet_meV_per_magnetic_atom": 2.3}, "ground_state": {"method": "r²SCAN", "program": "dft", "energy_above_hull_meV_per_atom": 55, "magnetic_order": "antiferromagnetic"}, "notes_on_the_results": {"notes": ["In the calculated order, spins are opposed in all of the Ti–Ti pairs at 3.67 Å. The real crystal's pattern can be another.", "It is an altermagnet, of d-wave type. No translation or inversion takes one spin's atoms to the other's, but a twofold rotation does. So the two spins' bands are split, with a sign that changes across two surfaces through Γ. Of the orders that were searched, the best that isn't an altermagnet lies 2.3 meV per Ti higher. That compares the best order of each sort on the structure and k-points of the search's rougher runs, and so leaves out what each gains by relaxing. An order that alternates from cell to cell is no altermagnet. For each of the 4 distinct ways to double the cell, the one that is most like this order was also run, with no atom moved from this order's own relaxed structure. The lowest of those, which alternates across the (011) planes, lies 2.3 meV per Ti higher. The energy that is given for the best other order counts the lowest of the doubled cells too.", "The splittings leave out spin–orbit coupling, and are between each band and the same band of the other spin at its k-point. A mean splitting is over a mesh of 251 k-points that is skewed to keep off the planes where symmetry allows no splitting. The largest splitting found in the top 1 eV of the filled states is 0.039 eV, between −0.17 and −0.13 eV from the valence top, at a point near k = (0.25, 0, 0.5). Bands are paired in order of energy, which understates a splitting where they cross. Here k is in the reciprocal axes of the conventional cell.", "The remaining notes are on the crystal's structure and ground state.", "Calculated moments can open a gap as narrow as this crystal's in one that is really a metal, as r²SCAN's do in TaSe₂, though a real gap may also be wider."]}, "run_times": {"this_property": ["r²SCAN single point with band energies (14 atoms, 5×5×5 k-mesh, bands at 125 k-points, spin-polarised): 21 s on 16 vCPUs (AMD EPYC).", "r²SCAN single point (14 atoms, 4×4×4 k-mesh, spin-polarised): 23 s on 4 vCPUs (AMD EPYC).", "r²SCAN single point, 4 runs (28 atoms, 32 k-points, spin-polarised): 14 to 30 s each on 16 vCPUs (AMD EPYC), summing to 82 s.", "Together these used 29 vCPU-minutes."]}}